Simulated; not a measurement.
{"material": "amorphous B₅₉H₄₁ at 1.820 g/cm³", "family": "covalent amorphous films", "design": {"base": "B", "second": "H", "second_percent": 41, "third": null, "third_percent": 0, "fourth": null, "fourth_percent": 0, "packing": 96}, "nominal_atomic_percent": {"B": 59.0, "H": 41.0}, "method": "One cell of this glass, which learned potentials quenched from the melt and DFT then relaxed. One cell's values scatter about the glass's. Springs hindered gas molecules from forming while it was hot, and where there is Si they also hinder any O from bonding to C or H. The density is an input. So fast a quench leaves far more dangling bonds than a real film has, and the composition may really crystallise or unmix. VASP then calculated the cells in r²SCAN+rVV10 at one k-point, without spin. A cell counts as relaxed if no force is over 0.15 eV/Å. A learned potential proposes how the ions follow a strain or a field, and directions in which it slides are pinned. That can leave one cell's modulus a fifth too high. The moduli are Voigt's averages, an upper bound. Neighbours are counted within 0.4 Å of the sum of their covalent radii but not across four-membered rings, and their means are over the atoms other than hydrogen. The mean bond length averages each kind of bond's median, and leaves out bonds to hydrogen. The formation energy is from the elements' crystals and molecules, whose runs had their own cutoff and k-meshes, with no correction. The electrons' responses are plain r²SCAN's. The spectrum is of independent electrons on a finer mesh, with the empty bands raised by HSE06's shift. The index is at 633 nm, from ε∞ in a finite field, with that spectrum's dispersion. A defect's absorption can pull a cell's index below √ε∞.", "check_against_measurements": {"summary": "Against measurements on deposited films, at their measured densities, this method's mean error, and its root-mean-square error in a change, were: Young's modulus 15% high and 31% (9 cases, and 4 with no value); index 31% high and 76% (10 cases, and 7 with no value); dielectric constant κ 4% low and 23% (13 cases, and 1 with no value). Over amorphous materials of all sorts, they were 1% high and 2% for 50 bond lengths, and 1% high and 13% for 53 coordination numbers. The index did no better than predicting no change. No formation energy or thermal conductivity was compared.", "properties": {"Young's modulus": {"bar": "missed, with an error in a change of 31%, against a bar of 22% and 143% for predicting no change", "least_change_taken_as_resolved": "37%"}, "dielectric constant κ": {"bar": "missed, with an error in a change of 23%, against a bar of 15% and 40% for predicting no change", "least_change_taken_as_resolved": "27%"}, "mean bond length": {"bar": "missed, with an error in a change of 2.7% among films, against a bar of 2% and 22% for predicting no change", "least_change_taken_as_resolved": "4%"}, "mean coordination number": {"bar": "missed, with an error in a change of 13% (15% among films), against a bar of 10% and 69% for predicting no change", "least_change_taken_as_resolved": "17%"}}, "failed": {"refractive index": "an error in a change of 76%, against a bar of 3.5% and 18% for predicting no change"}}, "atoms_in_the_cell": {"B": 84, "H": 58}, "density_g_per_cm3": 1.82, "youngs_modulus_gpa": 166.196, "mean_coordination": 6.143, "mean_bond_length_angstrom": 1.762, "formation_energy_ev_per_atom": 0.062, "pressure_gpa": 12.78, "bulk_modulus_gpa": 117.868, "shear_modulus_gpa": 65.69, "hse06_gap_between_levels_at_gamma_ev": 0.21, "failures": ["It gave no response to a field. Its ε∞ was very uneven or far too large, as a level in the gap can make it, and is left out."], "structure_from_the_learned_potential": {"cubic_cell_side_angstrom": 9.589, "positions_angstrom": {"B": [[5.391, 0.792, 4.398], [3.446, 2.807, 3.438], [3.71, 8.249, 1.316], [3.458, 4.439, 7.39], [4.1, 7.193, 2.562], [8.776, 0.711, 7.725], [0.097, 5.068, 4.388], [1.588, 3.349, 2.573], [3.188, 3.893, 2.122], [8.614, 7.526, 5.906], [6.532, 3.484, 0.335], [7.685, 7.543, 7.32], [8.845, 6.338, 7.094], [5.379, 7.803, 1.574], [8.306, 9.08, 6.585], [6.509, 9.249, 3.719], [3.684, 3.618, 0.551], [0.605, 0.336, 6.784], [2.262, 3.064, 4.849], [0.869, 9.264, 0.108], [3.883, 3.655, 4.849], [5.609, 7.707, 3.378], [7.413, 3.423, 3.811], [0.247, 8.634, 5.631], [1.815, 9.104, 8.202], [6.211, 1.168, 2.933], [7.919, 5.027, 4.326], [6.277, 4.371, 7.231], [0.92, 7.574, 9.222], [4.94, 9.291, 0.82], [1.596, 6.125, 3.481], [6.305, 2.663, 7.237], [8.841, 2.178, 4.1], [7.647, 2.032, 2.739], [1.202, 4.202, 5.626], [2.678, 3.636, 8.731], [0.655, 6.335, 8.026], [5.244, 8.732, 4.789], [8.722, 5.861, 3.06], [1.664, 8.574, 6.534], [0.707, 0.858, 8.455], [7.661, 3.481, 1.608], [3.663, 0.352, 1.905], [8.758, 7.041, 8.705], [7.924, 8.869, 8.465], [4.894, 1.877, 7.981], [4.215, 5.265, 4.618], [5.081, 2.48, 0.421], [4.402, 4.186, 3.312], [3.03, 8.614, 2.856], [8.664, 2.06, 1.352], [6.374, 2.156, 8.875], [3.958, 7.933, 4.078], [8.703, 3.685, 5.02], [0.77, 7.018, 6.317], [9.022, 8.345, 0.259], [3.449, 5.695, 2.997], [0.496, 4.759, 2.722], [4.97, 5.255, 8.029], [4.391, 1.449, 3.144], [1.9, 7.413, 7.713], [3.61, 5.001, 9.062], [6.446, 4.847, 8.889], [2.011, 5.101, 2.123], [9.48, 3.555, 1.141], [5.146, 1.211, 1.608], [3.812, 0.068, 4.142], [1.403, 5.879, 5.268], [3.576, 2.235, 9.165], [8.619, 5.003, 1.565], [6.272, 9.315, 1.94], [9.154, 1.162, 2.673], [2.902, 6.264, 4.636], [3.428, 2.694, 7.551], [8.956, 0.378, 9.351], [5.107, 4.593, 0.324], [0.922, 1.879, 3.385], [2.889, 4.851, 5.803], [7.366, 4.876, 2.72], [0.741, 2.126, 1.704], [4.813, 3.419, 6.87], [0.656, 3.426, 4.133], [7.314, 3.508, 8.351], [8.226, 5.94, 0.217]], "H": [[1.482, 1.692, 0.933], [8.533, 5.235, 6.905], [8.316, 1.716, 7.397], [8.7, 8.051, 1.354], [5.457, 4.015, 2.886], [8.512, 3.451, 6.146], [8.489, 3.506, 8.245], [9.169, 9.579, 2.736], [3.031, 1.259, 9.462], [3.189, 6.019, 9.45], [0.98, 5.246, 8.311], [4.83, 0.748, 7.612], [6.778, 2.054, 6.363], [2.192, 2.083, 5.484], [7.33, 9.165, 1.472], [8.739, 7.035, 3.003], [0.81, 3.852, 6.68], [0.917, 1.27, 6.134], [1.379, 6.984, 0.543], [5.553, 1.4, 5.377], [5.198, 5.756, 5.027], [8.295, 1.314, 0.373], [2.815, 1.981, 6.87], [2.965, 0.494, 4.825], [7.488, 0.092, 5.984], [6.655, 4.996, 6.329], [1.818, 5.565, 1.065], [5.061, 9.313, 9.238], [4.975, 6.387, 7.665], [5.201, 5.347, 1.215], [3.279, 7.417, 5.087], [5.456, 8.386, 5.901], [2.994, 6.994, 7.737], [2.935, 9.425, 8.386], [6.388, 5.441, 2.463], [6.969, 5.922, 9.257], [1.866, 8.69, 2.96], [1.207, 7.158, 3.096], [7.621, 9.019, 4.008], [1.109, 1.942, 8.554], [6.548, 7.26, 7.264], [8.077, 7.279, 4.908], [4.768, 3.06, 5.558], [6.787, 1.106, 9.105], [6.044, 7.073, 0.927], [0.319, 3.826, 0.085], [7.162, 5.58, 5.011], [1.454, 9.395, 1.094], [1.516, 3.625, 8.779], [2.646, 8.841, 5.972], [0.379, 8.904, 4.491], [6.354, 6.849, 3.651], [8.631, 1.447, 5.005], [2.7, 0.933, 1.601], [3.036, 7.869, 0.448], [6.448, 3.151, 4.419], [1.585, 1.04, 3.853], [6.787, 8.955, 8.759]]}}, "structure_relaxed_by_dft": {"cubic_cell_side_angstrom": 9.589, "positions_angstrom": {"B": [[5.428, 0.746, 4.347], [3.465, 2.728, 3.413], [3.81, 8.188, 1.324], [3.486, 4.443, 7.407], [4.125, 7.116, 2.588], [8.793, 0.712, 7.696], [0.081, 5.064, 4.428], [1.457, 3.489, 2.4], [3.146, 3.932, 2.128], [8.58, 7.535, 5.909], [6.514, 3.533, 0.349], [7.653, 7.584, 7.313], [8.811, 6.351, 7.148], [5.612, 7.883, 1.811], [8.279, 9.099, 6.55], [6.458, 9.03, 3.503], [3.66, 3.634, 0.564], [0.543, 0.349, 6.698], [2.148, 2.829, 4.79], [0.964, 9.301, 0.045], [3.751, 3.553, 4.872], [5.529, 7.493, 3.576], [7.399, 3.376, 3.862], [0.236, 8.611, 5.595], [1.918, 9.106, 8.162], [6.258, 1.138, 2.917], [7.891, 4.985, 4.379], [6.159, 4.445, 7.249], [1.008, 7.622, 9.214], [5.013, 9.256, 0.775], [1.475, 6.129, 3.525], [6.294, 2.722, 7.217], [8.848, 2.167, 4.114], [7.702, 2.033, 2.748], [1.19, 4.123, 5.625], [2.645, 3.619, 8.745], [0.665, 6.376, 8.046], [5.217, 8.695, 4.787], [8.645, 5.878, 3.098], [1.653, 8.59, 6.495], [0.771, 0.851, 8.352], [7.668, 3.501, 1.618], [3.697, 0.285, 1.92], [8.727, 7.076, 8.735], [7.972, 8.865, 8.495], [4.903, 1.866, 7.974], [4.123, 5.183, 4.65], [5.072, 2.52, 0.417], [4.362, 4.13, 3.338], [3.039, 8.546, 2.831], [8.69, 2.112, 1.349], [6.375, 2.198, 8.873], [3.909, 7.875, 4.115], [8.708, 3.645, 5.09], [0.753, 7.011, 6.336], [9.125, 8.368, 0.28], [3.487, 5.62, 3.005], [0.453, 4.856, 2.721], [4.918, 5.402, 8.146], [4.445, 1.43, 3.062], [1.917, 7.431, 7.677], [3.555, 5.008, 9.072], [6.398, 4.917, 8.919], [1.998, 5.186, 2.135], [9.553, 3.681, 1.209], [5.2, 1.197, 1.539], [3.808, 0.037, 4.042], [1.386, 5.84, 5.319], [3.578, 2.221, 9.188], [8.507, 5.072, 1.572], [6.394, 9.508, 1.742], [9.26, 1.199, 2.66], [2.862, 6.232, 4.63], [3.406, 2.673, 7.567], [9.023, 0.387, 9.319], [5.064, 4.679, 0.362], [1.114, 1.999, 3.338], [2.849, 4.894, 5.862], [7.317, 4.823, 2.777], [0.772, 2.185, 1.61], [4.771, 3.337, 6.842], [0.615, 3.41, 4.145], [7.286, 3.582, 8.355], [8.078, 5.968, 0.181]], "H": [[1.488, 1.781, 0.801], [8.5, 5.241, 6.966], [8.297, 1.726, 7.433], [8.825, 8.082, 1.387], [5.397, 3.826, 2.91], [8.506, 3.38, 6.205], [8.469, 3.596, 8.27], [9.292, 0.026, 2.679], [3.057, 1.216, 9.484], [3.026, 5.991, 9.413], [0.958, 5.279, 8.35], [4.876, 0.742, 7.584], [6.825, 2.127, 6.359], [2.129, 1.899, 5.478], [7.428, 9.439, 1.234], [8.633, 7.052, 3.068], [0.848, 3.703, 6.675], [0.744, 1.267, 6.002], [1.476, 7.073, 0.577], [5.65, 1.315, 5.344], [5.132, 5.591, 5.095], [8.381, 1.419, 0.308], [2.742, 1.996, 6.892], [2.973, 0.5, 4.736], [7.426, 0.07, 5.942], [6.538, 5.114, 6.382], [1.771, 5.577, 1.056], [5.041, 9.188, 9.186], [4.921, 6.561, 7.877], [5.153, 5.448, 1.249], [3.197, 7.417, 5.107], [5.443, 8.505, 5.937], [3.012, 6.996, 7.656], [3.05, 9.416, 8.277], [6.308, 5.358, 2.571], [6.849, 6.055, 9.229], [1.865, 8.583, 2.826], [1.093, 7.187, 3.228], [7.585, 8.804, 3.782], [1.146, 1.946, 8.455], [6.516, 7.28, 7.293], [8.015, 7.262, 4.93], [4.654, 2.916, 5.538], [6.859, 1.173, 9.115], [6.366, 7.132, 1.258], [0.344, 4.052, 0.165], [7.18, 5.562, 5.085], [1.553, 9.499, 1.021], [1.483, 3.594, 8.761], [2.628, 8.868, 5.904], [0.366, 8.873, 4.446], [6.179, 6.613, 3.969], [8.652, 1.392, 4.978], [2.753, 0.897, 1.598], [3.306, 7.765, 0.34], [6.442, 3.112, 4.494], [1.712, 1.028, 3.688], [6.842, 8.964, 8.842]]}}, "run_times": ["melt and quenches on learned NEPs in LAMMPS, and an anneal on PET-MAD-S 1.6, 6 runs (138 to 142 atoms): 9,037 to 9,477 s each on 4 vCPUs (AMD EPYC).", "r²SCAN+rVV10 relaxation in VASP, 4 runs (138 to 142 atoms): 722 to 1,179 s each on 16 vCPUs (AMD EPYC).", "r²SCAN response to a field in VASP, 3 runs (142 atoms): 566 to 914 s each on 16 vCPUs (AMD EPYC, Intel Xeon).", "r²SCAN+rVV10 force constants in VASP, 3 runs (142 atoms): 523 to 759 s each on 16 vCPUs (AMD EPYC).", "r²SCAN+rVV10 elastic constants in VASP, 4 runs (138 to 142 atoms): 849 to 989 s each on 16 vCPUs (AMD EPYC, Intel Xeon).", "HSE06 levels in VASP, 3 runs (142 atoms): 39 to 72 s each on 16 vCPUs (AMD EPYC, Intel Xeon).", "r²SCAN optical spectrum in VASP, 3 runs (142 atoms): 209 to 322 s each on 16 vCPUs (AMD EPYC)."]}